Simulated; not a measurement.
{"formula": "IrSb2", "space_group": "P2_1/c", "property": "self-trapping of a carrier as a small polaron", "of": {"carrier": "hole"}, "method": {"name": "r²SCAN supercell at one k-point, searched from several distortions in PBEsol, with the carrier's self-interaction avoided by taking its energy from an orbital of the distorted, neutral cell and its forces from a run with a twentieth of it", "program": "VASP 6.6.1, with our DFT code for the permittivities", "known_error": "In 34 cases in oxides and halides, of which only three were free holes, it agreed with measurement on whether a carrier traps itself."}, "notes": ["The values leave out spin–orbit coupling."], "caution": "Some of these results are doubtful; see the notes after them.", "values": {"trapping_energy_eV": 0.0}, "structure": {"cell": {"a": 6.647, "b": 6.594, "c": 6.746, "beta": 114.76}, "sites": [["Ir", "4e", 0.2287, 0.0007, 0.21], ["Sb", "4e", 0.1555, 0.6372, 0.3225], ["Sb", "4e", 0.3505, 0.1338, 0.6223]], "relaxed_in": "r²SCAN", "starting_structure": "a calculated one from the Materials Project"}, "ground_state": {"method": "r²SCAN", "program": "our DFT code", "energy_above_hull_meV_per_atom": 0, "magnetic_order": "none"}, "notes_on_the_results": {"notes": ["The supercell has 48 atoms, and its images lie 9.8 Å apart. In that cell, at one mean-value k-point, away from Γ, VASP relaxed seven starting distortions with PBEsol, in which none bound the hole, and then the likeliest of them with r²SCAN. In r²SCAN, at that k-point, the undistorted cell's highest filled orbital is 70% on Sb and 30% on Ir, counting only what lies within spheres about the atoms.", "No self-trapped hole was found. From the likeliest starting structure it spread too far to count as localised in both functionals, even when the forces that it exerts on the atoms were artificially increased. So the trapping energy is given as 0. A large polaron, wider than the cell, isn't ruled out.", "A starting distortion around a single atom was calculated for Ir and Sb. Much of the valence-band top lies on Ir.", "The remaining notes are on the crystal's structure and ground state.", "An estimate puts this formula's other structure higher. It rests on a stored DFT result in ABINIT's r²SCAN, shifted by a fit to the scale of our DFT code's r²SCAN. Only the shift depends on a structure that a learned potential relaxed.", "Without spin–orbit coupling, a narrow gap in r²SCAN of a compound of Sb, Te, Hg or Tl can be too wide as well as too narrow."]}, "run_times": {"this_property": ["Our DFT code, r²SCAN single point (12 atoms, 32 k-points): 9 s on 4 vCPUs (AMD EPYC).", "Our DFT code, r²SCAN DFPT Γ-point phonons, permittivity and Born charges with their ground state (12 atoms, 96 k-points, 288-point k-mesh for the density and further k-points of its own for the field's response): 4.4 min on 16 vCPUs (AMD EPYC)."]}}